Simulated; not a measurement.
{"formula": "GaN", "space_group": "P6_3mc", "property": "a U for most anions' p and metals' d shells, and the gap", "method": {"name": "ACBN0, starting from the crystal as relaxed in r²SCAN", "program": "Octopus 16.4; Quantum ESPRESSO 7.5", "run_in": "PBEsol+U by ACBN0", "as_run": ["Octopus calculated a U, less its J, for each shell below, from its own orbitals and occupations by ACBN0, self-consistently in PBEsol, without spin or spin–orbit coupling and with no atom moved."], "by_quantity": ["band gap: PBEsol with ACBN0's U's"], "in_general": "ACBN0 gives most anions' p shells and most metals' filled or filling d shells a U, from their Hartree–Fock energy, self-consistently in PBEsol without spin–orbit coupling. Its orbitals aren't orthogonalised, which can change gaps by 1 eV. A magnet starts from its ground state's order, and its orbitals' states aren't searched. On 67 crystals, four magnetic, our tests missed measured gaps by 0.5 eV on average, and by up to 2.4. Octopus calculates the U's and the bands, and Quantum ESPRESSO checks the gap with the same U's. Our own scripts read the gaps from them."}, "notes": ["Octopus calculated a U, less its J, for each shell below, from its own orbitals and occupations by ACBN0, self-consistently in PBEsol, without spin or spin–orbit coupling and with no atom moved.", "Hubbard U: Ga 3d 19.53 and N 2p 6.58 eV. No other shell gets one. A state counts towards a U by its share on that shell, so the U is smaller, often by half, where the shell's band mixes with another.", "The band edges were sought on the k-mesh, and at the ground state's own edges and nearest valleys."], "values": {"band_gap_by_ACBN0_in_eV": 3.85, "mean_U_of_the_most_electronegative_anion's_p_shell_by_ACBN0_in_eV": 6.6}, "structure": {"cell": {"a": 3.183, "c": 5.183}, "sites": [["Ga", "2b", "1/3", "2/3", 0], ["N", "2b", "1/3", "2/3", 0.3769]], "relaxed_in": "r²SCAN", "starting_structure": "a calculated one from the Materials Project"}, "notes_on_the_results": {"notes": ["Band gap: those U's give 3.85 eV (Quantum ESPRESSO, which checks it, gives 3.88 eV). It is direct. In plain PBEsol, on the same structure, the gap is 1.91 eV."]}, "run_times": {"this_calculation": ["Octopus, PBEsol ACBN0 self-consistent DFT+U ground state with a second run without U (4 atoms, 144 k-points, 20×20×32 real-space grid): 3.3 min on 16 vCPUs (Intel Xeon)."]}}